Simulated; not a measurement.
{"formula": "BaAl2Si2", "space_group": "Cmcm", "property": "Seebeck coefficient against doping and temperature", "of": {"carriers": "electrons"}, "method": {"name": "Boltzmann equation at a constant relaxation time, on r²SCAN's bands with spin–orbit coupling", "program": "The DFT code and BoltzTraP2 26.3.1", "known_error": "In our tests on six undoped semimetals at 300 K, it had the wrong sign in four, and missed the measured coefficients by 9 to 177 μV/K. In later tests with the DFT code on ScAs and WSi₂, whose bands overlap by over 1 eV, it had the right signs, and missed their small coefficients by up to 7 μV/K. Our only test on a doped crystal whose bands overlap by over 0.1 eV in r²SCAN was Cu₃SbSe₄, which is really a semiconductor, and there it missed measured coefficients by up to 340 μV/K. Our checks add no k-points between the lines that a note describes, so a value can occasionally be off by several times what they show, above all where many bands cross near an edge, as in a supercell."}, "notes": ["Each mass is that of one parabolic band with as many electrons and the same conductivity or Seebeck coefficient. Those are of the electrons alone, and count the undoped crystal's own among them.", "The values without an axis are for grains of all orientations side by side.", "While one sign of carrier conducts, the coefficient depends on how the relaxation time changes with energy, and not on its length. The second set of values has scattering in proportion to the density of states, which in doped crystals missed measurements by more, nearly always falling short, and sometimes had the wrong sign. Among undoped semimetals it had the measured sign in CoSi, NbP, NbAs, TaAs and ScAs, but on r²SCAN's bands not in Fe₂VAl.", "Doping only moves the Fermi level in the static crystal's bands, which is crude at 10²¹ per cm³. Phonon drag and polarons are left out, and whether the crystal can be so doped or so heated isn't calculated.", "The remaining notes are on the crystal's structure and ground state.", "A real form can lie above another if it is made at high pressure or temperature. DFT can also misrank two forms, as r²SCAN puts rutile above anatase, and hcp Co above bcc."], "caution": "Some of these results are doubtful; see the notes after them.", "values": {"net_doping_per_cm3": [1e+18, 1e+19, 1e+20, 1e+21], "seebeck_coefficient_microvolt_per_K": {"300 K": [-6, -6, -6, -3], "600 K": [-5, -5, -6, -6], "900 K": [-4, -4, -5, -10]}, "seebeck_coefficient_with_scattering_by_density_of_states_microvolt_per_K": {"300 K": [10, 10, 7, -8], "600 K": [6, 6, 4, -5], "900 K": [5, 5, 5, 3]}, "seebeck_coefficient_by_axis_microvolt_per_K": {"a": {"300 K": [-22, -22, -22, -12], "600 K": [-31, -31, -32, -25], "900 K": [-37, -37, -38, -35]}, "b": {"300 K": [8, 8, 9, 16], "600 K": [17, 17, 18, 31], "900 K": [27, 28, 28, 38]}, "c": {"300 K": [2, 2, 2, 0], "600 K": [7, 7, 7, -1], "900 K": [11, 11, 10, -8]}}, "conductivity_over_relaxation_time_1e18_per_ohm_m_s": {"300 K": [100, 100, 100, 110], "600 K": [100, 100, 100, 110], "900 K": [100, 100, 100, 110]}, "conductivity_over_relaxation_time_by_axis_1e18_per_ohm_m_s": {"a": {"300 K": [120, 130, 130, 180], "600 K": [130, 130, 130, 180], "900 K": [130, 130, 140, 180]}, "b": {"300 K": [110, 110, 110, 88], "600 K": [110, 110, 110, 88], "900 K": [110, 110, 110, 88]}, "c": {"300 K": [61, 61, 61, 57], "600 K": [61, 61, 61, 58], "900 K": [63, 63, 62, 61]}}, "undoped_seebeck_coefficient_microvolt_per_K": {"300 K": -6, "600 K": -5, "900 K": -4}, "undoped_seebeck_coefficient_with_scattering_by_density_of_states_microvolt_per_K": {"300 K": 10, "600 K": 6, "900 K": 5}, "undoped_seebeck_coefficient_by_axis_microvolt_per_K": {"a": {"300 K": -22, "600 K": -31, "900 K": -37}, "b": {"300 K": 8, "600 K": 17, "900 K": 27}, "c": {"300 K": 2, "600 K": 7, "900 K": 11}}, "undoped_conductivity_over_relaxation_time_1e18_per_ohm_m_s": {"300 K": 100, "600 K": 100, "900 K": 100}, "undoped_conductivity_over_relaxation_time_by_axis_1e18_per_ohm_m_s": {"a": {"300 K": 120, "600 K": 130, "900 K": 130}, "b": {"300 K": 110, "600 K": 110, "900 K": 110}, "c": {"300 K": 61, "600 K": 61, "900 K": 63}}, "undoped_carriers_of_each_sign_per_cm3": {"300 K": 5.7e+20, "600 K": 6.1e+20, "900 K": 6.6e+20}, "fermi_level_above_the_conduction_band_bottom_eV": {"300 K": [0.46, 0.46, 0.47, 0.61], "600 K": [0.45, 0.46, 0.47, 0.61], "900 K": [0.45, 0.45, 0.47, 0.6]}, "conductivity_mass_in_electron_masses": {"300 K": [0.32, 0.32, 0.33, 0.43], "600 K": [0.34, 0.34, 0.35, 0.45], "900 K": [0.37, 0.38, 0.38, 0.48]}, "seebeck_mass_in_electron_masses": {"300 K": [0.72, 0.72, 0.72, 0.59], "600 K": [0.68, 0.68, 0.68, 0.6], "900 K": [0.67, 0.67, 0.67, 0.65]}, "highest_power_factor_over_relaxation_time_1e10_W_per_m_K2_s": {"300 K": null, "600 K": null, "900 K": 1.1}, "doping_at_that_power_factor_per_cm3": {"300 K": null, "600 K": null, "900 K": 1e+21}, "seebeck_coefficient_at_that_power_factor_microvolt_per_K": {"300 K": null, "600 K": null, "900 K": -10}, "overlap_of_these_bands_eV": 1.03}, "structure": {"cell": {"a": 4.323, "b": 10.796, "c": 10.269}, "sites": [["Ba", "4c", 0, 0.0854, 0.25], ["Al", "8f", 0, 0.3783, 0.0338], ["Si", "8f", 0, 0.2005, 0.6331]], "relaxed_in": "r²SCAN", "starting_structure": "a calculated one from the Materials Project"}, "ground_state": {"method": "r²SCAN", "program": "dft", "energy_above_hull_meV_per_atom": 64, "magnetic_order": "none"}, "notes_on_the_results": {"notes": ["The undoped crystal's own electrons and holes change the coefficient by 10 μV/K or more up to 10²¹ per cm³ at 300 K, up to 10²¹ at 600 K and up to 10²¹ at 900 K, and the second set's often at heavier doping and lower temperature too. Those values hang on the overlap, and on giving electrons and holes the same relaxation time. r²SCAN can close a real gap.", "The bands have an overlap of 1.03 eV, against an overlap of 0.85 eV without spin–orbit coupling. A narrow gap or an overlap can change much with the method, and these results with it.", "Within 0.3 eV of their bottom, the conduction bands have minima at a point near k = (0, 0, 0.14) (2 valleys) and at a point near k = (0, 0.69, 0.36) (4 valleys, 0.22 eV higher). Here k is in the reciprocal axes of the conventional cell. Valleys with a barrier of under 15 meV between them count as one. Where two bands cross, the interpolation can make the crossing look like a valley.", "The sums count the calculated bands' states within 1.2 eV of the band edges, with BoltzTraP2's limit on the Fermi function's argument (fd._FD_XMAX) set to 60. For the second set, our script finds the mean squared velocity at each energy in bins of 0.005 meV, on up to eight randomly shifted k-meshes.", "BoltzTraP2 interpolated the bands from 2,403 k-points that symmetry leaves distinct, and misses further points in and around the overlap by about 2 meV. The crystal's lattice planes lie up to 10.3 Å apart, so each k-point near a band edge was put on a line of 12 across the zone, at right angles to those planes. As a check, the sums were repeated with lines of half as many, and with a Fourier series that is smoother from one line to the next, and on a coarser mesh of the interpolated bands, each time with other random shifts. That changes the given tables of Seebeck coefficients and conductivities by 5% or less, with a coefficient's size taken as at least 86 μV/K and at most 500. Any that it changes by over 5%, or doesn't give, is null, as is an axis's coefficient wherever its conductivity is. So is any mass or power factor that rests on one, or itself changes by over 10%, or whose best doping isn't settled.", "If the real crystal has a gap, even HSE06 may leave it too narrow or closed, since the structure was relaxed without one, which can move the bonds that set it.", "The undoped values hang on the overlap, and the coefficient above all on the assumption that electrons and holes have the same relaxation time. At 300, 600 and 900 K the two sets disagree even in its sign, so the bands alone don't settle it.", "The highest power factor is sought among the dopings of 10¹⁷ to 10²¹ per cm³ that give the coefficient the carriers' own sign, and leave the Fermi level within 0.5 eV of the overlap. At 900 K it is still rising at one of those limits. At 900 K its coefficient is under 100 μV/K in size, so the carriers' own conduction of heat would leave a poor thermoelectric.", "The remaining notes are on the crystal's structure and ground state.", "The crystal lies 64 meV per atom above another structure of this formula, a measured one (COD 4308097) in space group Pnma."]}, "run_times": {"this_property": ["r²SCAN+SOC single point with band energies, 4 runs (10 atoms, 240 k-points): from 17 s (bands at 40 k-points) to 38 s (bands at 254 k-points) on 16 vCPUs (AMD EPYC), summing to 2.0 min.", "r²SCAN+SOC single point with band energies, 7 runs (10 atoms, 240 k-points, bands at 235 k-points): 38 s to 2.3 min each on 16 vCPUs (Intel Xeon), summing to 9.3 min.", "BoltzTraP2, band interpolation and Boltzmann transport, 4 runs (10 atoms, 13 bands): from 51 s to 2.3 min (both of those: 2,403 irreducible k-points) on 4 vCPUs (AMD EPYC), summing to 6.0 min.", "BoltzTraP2, band interpolation and search for valleys (10 atoms, 13 bands, 764 irreducible k-points): 16 s on 4 vCPUs (Intel Xeon).", "Together these used 3.4 vCPU-hours."]}}